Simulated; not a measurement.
{"formula": "Ca2MnBr6", "space_group": "P-31m", "property": "effective masses", "method": {"name": "r²SCAN+U+rVV10 without spin–orbit coupling or phonons, as the bare bands' conductivity masses, averaged over each edge's carriers at 300 K", "program": "The DFT code and BoltzTraP2 26.3.1"}, "notes": ["A carrier's mass is the harmonic mean over directions.", "The distance to the next band is the least at one k-point, among the states within 0.1 eV of the edge.", "Spin–orbit coupling splits a degenerate valence top, and can make the holes' density-of-states mass lighter.", "The moments are held in their order, which a real crystal may have lost at 300 K. Another order, even of nearly the same energy, can halve or double a heavy mass.", "Values are capped at 50 mₑ. A heavier mass is only rough, and the interpolation's noise can make it far too light.", "These masses can depend strongly on the U, and with the same U two codes differed by a quarter in one of our tests. Real carriers in such a crystal may hop as small polarons, which are left out.", "The remaining notes are on the crystal's structure and ground state.", "In our tests on five chlorides and bromides, the gap in r²SCAN with a U was up to 1.5 eV too narrow.", "r²SCAN+U+rVV10 can choose the wrong magnetic order, or give one to a crystal that really has none."], "caution": "Some of these results are doubtful; see the notes after them.", "values": {"electron_mass_mₑ": 2.4, "electron_masses_by_direction_mₑ": {"in the ab plane": 1.6, "along c": "over 50"}, "electron_density_of_states_mass_mₑ": 6.8, "effective_density_of_conduction_states_at_300_K_per_cm3": 4.4e+20, "distance_to_the_next_conduction_band_of_its_spin_eV": 0.03, "hole_mass_mₑ": 22, "hole_masses_by_direction_mₑ": {"in the ab plane": 20, "along c": 30}, "hole_density_of_states_mass_mₑ": 19, "effective_density_of_valence_states_at_300_K_per_cm3": 2.1e+21, "distance_to_the_next_valence_band_of_its_spin_eV": 0.0}, "structure": {"cell": {"a": 7.089, "c": 6.297}, "sites": [["Ca", "2c", "1/3", "2/3", 0], ["Mn", "1a", 0, 0, 0], ["Br", "6k", 0.3153, 0, 0.2464]], "relaxed_in": "r²SCAN+U+rVV10 (U = 1.7 eV on Mn)", "starting_structure": "a guess, made by putting other elements into another crystal's structure, and relaxing or resizing it with learned potentials"}, "ground_state": {"method": "r²SCAN+U+rVV10", "program": "dft", "energy_above_hull_meV_per_atom": 11, "magnetic_order": "antiferromagnetic", "kind_of_order_is_decided_in_this_method": false}, "notes_on_the_results": {"notes": ["Electrons: 1.58 mₑ in the ab plane and 6700 along c, with a harmonic mean of 2.38. Their density-of-states mass, with all bands and valleys, is 6.78 mₑ. At the edge's own wavevector, the next band of its spin lies 0.24 eV higher. Among the states within 0.1 eV of the edge, that vertical distance falls to about 0.03 eV.", "Two bands of one spin meet at the valence top, to within 5 meV.", "The magnetic cell is twice as large as the crystal's primitive cell. That folds the bands, so the next band can be the same one, brought from another wavevector.", "The remaining notes are on the crystal's structure and ground state.", "The magnetic order is undecided, since the lowest states are too close to rank with confidence.", "The gap depends on the order: in r²SCAN+U+rVV10 and on the same k-points, another state, with a net moment of 5.0 μB per formula unit, has a gap that is 0.18 eV narrower."], "on_the_method": {"known_error": "We have no test on magnets or on bands as narrow as its holes', whose masses depend strongly on the functional and the U, and whose real carriers often hop as small polarons."}}, "run_times": {"this_property": ["r²SCAN+U+rVV10 single point with band energies, 6 runs (18 atoms, 75 k-points, spin-polarised): from 11 s (bands at 24 k-points) to 89 s (bands at 320 k-points) on 16 vCPUs, summing to 5.3 min.", "BoltzTraP2, band interpolation and Boltzmann transport (18 atoms, 14 bands, 204 irreducible k-points): 6 s on 4 vCPUs (AMD EPYC).", "Together these used 85 vCPU-minutes."]}}